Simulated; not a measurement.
{"formula": "RaGd2PdO5", "space_group": "P4/mbm", "property": "refractive index and optical absorption", "method": {"name": "r²SCAN by independent particles, moved to HSE06's gap, without excitons, local fields, phonons or spin–orbit coupling", "program": "dft", "known_error": "We have no test on magnets, and in our tests on 54 other crystals with direct gaps over 1.2 eV, it missed the refractive index measured below the gap by 3% on average."}, "notes": ["In a magnet one shift for all transitions is crude, and those within an ion's own shell, which colour many such crystals, are missing. r²SCAN misplaces the f levels of Gd, so the transitions from or to them are unreliable.", "The onsets share the error of HSE06's gap. We have no test on such crystals, and in our tests on nine compounds of Pd, Pt or Ir without moments, none an oxide, fluoride or chloride, HSE06 missed the measured gap by 0.3 eV on average, either way.", "Coordinates of k are in the reciprocal axes of the conventional cell.", "The remaining notes are on the crystal's structure and ground state.", "Nearly all the compounds of Ra from which the hull is built are copies of like elements' compounds, so a missing competing phase is likelier than usual.", "The gap in r²SCAN is typically 20 to 30% too narrow, by our tests.", "r²SCAN can choose the wrong magnetic order, or give one to a crystal that really has none."], "values": {"refractive_index_at_long_wavelengths": 2.19, "electronic_permittivity": 4.8, "refractive_index_at_589_nm": 2.25, "refractive_index_at_589_nm_by_polarisation": {"across c": 2.22, "along c": 2.31}, "birefringence_at_long_wavelengths": 0.078, "birefringence_at_589_nm": 0.097, "abbe_number": 28, "onset_of_direct_absorption_at_1_per_μm_eV": 4.02, "onset_above_band_gap_eV": 0.16, "onset_of_direct_absorption_at_10_per_μm_eV": 4.3, "direct_absorption_at_589_nm_per_μm": 0, "efficiency_of_an_ideal_solar_cell_0.5_μm_thick_by_direct_absorption_percent": 0.0}, "structure": {"cell": {"a": 6.651, "c": 5.924}, "sites": [["Ra", "2a", 0, 0, 0], ["Gd", "4h", 0.1739, 0.6739, 0.5], ["Pd", "2d", 0, 0.5, 0], ["O", "2b", 0, 0, 0.5], ["O", "8k", 0.3608, 0.8608, 0.2575]], "relaxed_in": "r²SCAN", "starting_structure": "a guess, made by putting other elements into another crystal's structure, with its cell estimated from like compounds, by learned potentials and a fit to DFT's volumes"}, "ground_state": {"method": "r²SCAN", "program": "dft", "energy_above_hull_meV_per_atom": 0, "magnetic_order": "antiferromagnetic"}, "notes_on_the_results": {"notes": ["Every transition is moved up by 1.43 eV, which makes the least direct gap 3.96 eV, as in HSE06. The band gap in HSE06 is 3.86 eV, and without phonons nothing is absorbed between the two.", "The transition across r²SCAN's least direct gap, at a point near k = (0.19, 0.19, 0.5), is forbidden or nearly so: its Kane energy 2|p|²/m is under 0.01 eV. The first transition at that point whose mean Kane energy is 1 eV or more lies 2.24 eV higher.", "The polarisations' onsets lie close together: their spread, from where one reaches 1 per μm to where all do, is 0.04 eV.", "Up to 11 eV, the mean ε₂, smoothed by 0.1 eV, has peaks of 5.5 at 5.9 eV, 5.6 at 6.8 eV and 5.6 at 7.4 eV."]}, "run_times": {"this_property": ["HSE06 single point with band energies (18 atoms, 3×3×3 k-mesh, bands at 10 k-points, spin-polarised): 42 s on 32 vCPUs (Intel Xeon).", "r²SCAN single point with independent-particle optics, 2 runs (18 atoms, 144 k-points, spin-polarised): 87 s (1 k-point for the optics, 97 empty bands) and 36 min (124 empty bands, k·p interpolation between the k-points) on 16 vCPUs (Intel Xeon).", "Together these used 10 vCPU-hours."]}}